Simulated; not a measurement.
{"film": "Mo", "face": "Mo(110)", "precursor": "MoF5", "co_reactants": ["CH3OH"], "about": "A calculated cycle of thermal atomic layer deposition (ALD), in growth on one face of the film itself, so it says nothing of nucleation on another material. Its values are calculated, and use a measurement only where they say so. The precursor and the process may never have been tried, and volatility wasn't calculated. * marks an adsorbed species, (g) a gas and (s) a solid. Formulas show which atoms are joined, and no multiple bonds.", "caveat": "In rev-vdW-DF2's tests of this slab with Cl, CO and an adatom, a finer k-mesh than the energies' moved an energy of adsorption by up to 0.03 eV (1.5%), a wider cell (where the site was the same) by 0.02 eV (0.8%), and more held layers by 0.02 eV (0.9%), where the percentages are of those energies' mean size.", "series": ["Thermal ALD on Mo(110) with CH3OH, in which the metal's precursor changes", "Thermal ALD on Mo(110) from MoF5, in which the co-reactant changes", "Thermal ALD from MoF5 and CH3OH, in which the film or its face changes"], "conditions": "MoF5 at 10 Pa for 2 s, then CH3OH at 100 Pa for 10 s, each followed by 5 s in vacuum. Single MoF5 units are in equilibrium with larger molecules, which are taken to land as such units with no barrier.", "method": {"slab": "The slab was cut from the crystal at rev-vdW-DF2's lattice (a = 3.149 Å), and is 6.7 Å thick, with its lowest 50% of atoms held.", "dft": "Plane-wave PAW DFT in our DFT code. Each adsorbed fragment and each step was calculated alone on a slab about 11 to 14 Å wide. Learned potentials proposed poses and paths, and rev-vdW-DF2 gave the structures and the adsorbates' harmonic vibrations. r²SCAN+rVV10, optB88-vdW and RPBE are single points on those. optB88-vdW is close kin to rev-vdW-DF2, so their agreement shows little. RPBE has no dispersion, and can leave a molecule unbound on those structures, which acts as a false barrier to its landing, so its kinetics means little for bulky precursors.", "network": "The steps were listed by rule: the loss of each ligand, the scissions of small fragments, chosen transfers of H and of ligands, and the ways to volatile products. A step outside that list may be faster. A metal complex or silane that any of our cycles doses is taken only in the pose in which it lands, even where a step makes it on the face. Some have a form that is lower by 0.2 to about 2 eV, so such a step can be far too slow. No step here joins C* to C2*, which can matter. ", "rates": "Harmonic transition-state theory, on the adsorbates' own modes less a saddle's lowest, with those under 50 cm⁻¹ raised to that, and ideal gases with their full entropy. There's no tunnelling, and equivalent paths count once. Diffusion and a molecule's landing in its adsorbed state are assumed to have no barrier. An atom joins or leaves a solid, with no barrier, as a bare adatom. On a flat face a lone one usually lies well above the solid, so the last ligand may leave more easily at a real step or island. A metal atom can also do so with one of the face's O, as at a kink, and in a further run with one halogen. Either can give etching, which may or may not be real. Where DFT's layers of a compound film's own elements, or of Al or Zn, gather into islands, atoms also pass straight between those and the solids, which can speed etching as well as growth, though a step's values are a lone adatom's. Other atoms first have to leave theirs.", "simulation": "Our own mean-field rate equations, with 15 sites a nm² and nothing fitted to measurements, ran from the clean face for up to 100 cycles. Residues can go on building up for thousands, so even a growth that isn't marked as still changing may later fall, or stop. By-products never return, one with a metal, Si or B but no C or H leaves no faster than its vapour pressure in that functional allows (where it isn't also a reactant, and the calculated solids and 100 Pa of O2 can make it up; RPBE's is often many powers of ten above the others', and can give false etching), and the face keeps its structure. In a cycle, residues stay on top and block the face, and a solid that their chemical potentials favour is only noted. The precursor was also run by itself, on the steps that all its cycles on this face share, and once more with its metal's carbides, nitrides, oxides and phosphides free to grow and one atomic layer of the film within reach. Any carbon of its own can also become graphite, with no barrier, in a third such run, and in no other. In those three its own O, and its N except on a nitride, are crowded as its other fragments are. No other solid has a surface of its own, so the model can miss the growth of an oxide that ends a real window. The cycles ended sooner only where they repeated exactly, or were very slow to integrate. Any others are marked as still changing if their deposit varied by over 5% plus 0.005 atoms a nm² in the last 30, unless they swing. A swing's mean can depend on the time steps. Bare foreign adatoms that are under 1e-20 a site name no solid, unless the face also holds islands of them, or bare carbon chains.", "crowding": "A fragment's binding weakens as in DFT's layers of it, or of one with the same two or more atoms other than H, and steeply beyond the densest, which a small cell can make too sharp for a large ligand. Any other, and NH3, is raised by the layer's spreading pressure times its van der Waals footprint, and if it's volatile by at most its binding. Any attraction in DFT's layers is left out, unless single atoms gather into islands. A gas with a calculated vapour pressure counts as volatile above 1e-4 Pa, a sharp switch that can itself start or stop the growth. Only this cycle's own layers lend their curves, so another cycle on this face may crowd the same fragment differently. A molecule that may lie on top of the layer takes almost no room, so one that evaporates slowly can pile up past a layer. A metal complex's saddle is raised as its reactants are, and any other by the mean of its two sides. There are no hydrogen bonds between unlike species, so NH3 and H2O are hindered too much. In 5678 of our rev-vdW-DF2 calculations of a fragment or a saddle in a layer of another, made after this rule was chosen, the mean rise was 0.52 eV, and 0.80 eV by this rule, whose mean error was 0.50 eV (77% of the rises' mean size). 40% of those layers were of O, CO, Cl or F, and 75% on pure metals. A full layer can jam, since a step's products need their whole size in it, which can give a false lack of growth. Growth can be very sensitive to those sizes: making one residue 7% smaller cut one cycle's a hundredfold, and giving fragments that differ only in H their own sizes, in place of one, moved some onsets by over 200 K, in several functionals alike. The model also assumes that H crowds only H, that bare metal atoms crowd only each other, that a co-reactant's own O, N, halogen, Si, B, Al or Zn species crowd only each other (but for O beside a halide or oxide precursor), and that all the rest crowd each other. In DFT's layers those groups do crowd each other. The assumption stands in for a real layer's defects and for reactions on top of it, so the groups' amounts can add up to more than a real face holds. One further run has a single group."}, "checks_against_measurements": ["This model missed our pass mark against published processes (70% of each outcome right, and temperatures within 50 K, better than guessing their median and 75% in order). So did an earlier version, whose cases guided its changes. It ran at its own doses, on flat faces, and is fitted to no case, but wasn't built blind to any. Growth counted, self-limited or not, at any temperature that the paper tried, unless one foreign solid stayed favoured. The figures are rev-vdW-DF2's. Its new cases are too few for a pass. Of 6 processes that grew the metal, it grew it in 3, but all of those are just old cases with one more dose. In 6 that grew an oxide or a nitride, it grew no metal, but nothing else either. For 7 precursors, its temperatures of decomposition were a mean 219 K from the published ones (42% of the absolute temperature; +162 K with its sign), or 120 K (23%; +40 K) if their carbon can become graphite, against 85 K for guessing their median. Many of the published ones are only upper bounds, and one is disputed. On the old cases, which are no test of the changes, it grew the metal in 19 of the 24 that did (RPBE in 4, and rev-vdW-DF2 in 2 if every adsorbate crowds every other), and wrongly in 3 of the 11 that didn't. It was off by 78 K (16%; +58 K) in 18 lowest reported temperatures of growth, against 47 K for guessing, and by 267 K (50%; +255 K) in 8 of decomposition, or 126 K (24%; +37 K) with graphite, against 86 K. Temperatures outside 50 to 650 °C count as those ends, and without graphite 9 of the 15 precursors didn't decompose below 650 °C. Most of the processes that grew the metal burn the ligands of Ru, Rh or Ir, and none confirms the model's growth from a chloride, or of a silicide or an aluminide.", "Against the tabulated enthalpies of 26 whole reactions of 12 precursors (halides, carbonyls and RuO₄), for each molecule of precursor, the mean absolute error was 1.57 eV (47% of the mean size) in rev-vdW-DF2, 1.59 (47%) in r²SCAN+rVV10, 1.94 (57%) in optB88-vdW and 1.76 (52%) in RPBE. Every one was too far uphill in every method, so the methods' spread doesn't show this error. VASP repeated three of them in all but RPBE, and was a further 0.05 to 0.36 eV uphill (2% to 13% of the error). In rev-vdW-DF2, 93 differences between them of over 0.3 eV (5.1 on average) were 15% off, and 95% had the right sign. So rev-vdW-DF2 missed our pass mark (0.5 eV and 15%). For 3 that burn two precursors' ligands, the mean absolute error was 5.53 eV (8.9% of the mean size) in rev-vdW-DF2, 4.46 (7.1%) in r²SCAN+rVV10, 5.67 (9.1%) in optB88-vdW and 4.88 (7.8%) in RPBE. So rev-vdW-DF2 missed our pass mark (the same).", "Against 15 barriers of small molecules on Ru, Rh, Ir and NiAl, derived from measurements (three are those of functionals that match molecular beams, one of them RPBE), the mean absolute error was 0.41 eV (46% of the mean size) in rev-vdW-DF2, 0.50 (55%) in r²SCAN+rVV10, 0.35 (39%) in optB88-vdW and 0.16 (18%) in RPBE. On average rev-vdW-DF2 put the 7 from the gas 0.56 eV (77%) too low, the 5 splittings on the surface 0.29 eV (31%) too low and the 3 recombinations 0.28 eV (22%) too high. In rev-vdW-DF2, 29 differences between them of over 0.2 eV (0.87 on average) were 58% off, and 86% had the right sign. So rev-vdW-DF2 missed our pass mark (0.2 eV and 25%, with differences under 50% off and 85% right in sign). RPBE met it. Trends between faces are barely tested. No measured case had a halogen, a precursor or a large ligand, or was on Mo or a silicide.", "Against 9 binding energies of H, O and small molecules on Ru, Rh and Ir, derived from measurements, the mean absolute error was 0.33 eV (29% of the mean size) in rev-vdW-DF2, 0.49 (43%) in r²SCAN+rVV10, 0.33 (29%) in optB88-vdW and 0.29 (25%) in RPBE. In rev-vdW-DF2, all of them were too strong. RPBE's error is mostly that of NH₃ and two alkanes, which it binds too weakly or not at all. In rev-vdW-DF2, 7 differences between them of over 0.2 eV (0.61 on average) were 25% off, and 100% had the right sign. So rev-vdW-DF2 missed our pass mark (0.2 eV and 25%, with differences under 50% off and 85% right in sign). Trends between faces are barely tested. No measured case had a halogen, a precursor or a large ligand, or was on Mo or a compound."], "this_network": {"fragments": 51, "steps": {"with a saddle": 79, "with an estimated top": 2, "dropped, since a fragment of theirs falls apart by itself": 2}, "layers": 11}, "how_steps_are_given": "Each functional's list is the reaction energy and the barrier (electronic, in eV), and log10 of the rate constant per second at 200, 300 and 400 °C. All are for the bare face, and count from reactants that lie apart, so crowding changes them. A rate is the constant times each reactant's coverage, and a landing's is for one site at its dose's pressure. The bonds and the prefactor are rev-vdW-DF2's, and the prefactor goes with the electronic barrier at 300 °C. The lists of fastest steps rank only scissions, chosen transfers and desorption, and not additions or most other reverse steps, which may be faster.", "cycle": {"simulation": "rev-vdW-DF2's at 575 °C", "outcome": "self-limited growth, with solid C favoured", "its last cycle's balance for each Mo atom, to two figures, without traces but with side reactions, which an endless supply of gas can make huge": "3.5 MoF5(g) + 1000 CH3OH(g) → Mo(s) + 1.1 MoF6(g) + 1.4 MoF4(g) + 48 HCHO(g) + 970 CO(g) + 2000 H2(g) + 5.4 HF(g)", "route": "One closed route along that cycle's net flows, for one unit of Mo. Others run beside it, so its net reaction needn't be the balance.", "net": {"reaction": "MoF5(g) + 5/4 CH3OH(g) → Mo(s) + 5/4 CO(g) + 5 HF(g)", "electronic energy, and free energy at 200, 300 and 400 °C with each gas at 1 bar, in eV": {"rev-vdW-DF2": [2.59, -0.07, -0.58, -1.08], "r²SCAN+rVV10": [3.09, 0.43, -0.08, -0.59], "optB88-vdW": [2.88, 0.22, -0.29, -0.79], "RPBE": [2.46, -0.2, -0.71, -1.22]}, "agreement": "The functionals agree on the sign at 300 °C, where they differ by up to 0.63 eV, or 152% of its mean size.", "by_other_methods": {"about": "Enthalpy at 298 K, partly from measurement. The gases and the solid's free atoms are in each method, in Gaussians, with rev-vdW-DF2's vibrations. The atoms condense by their elements' measured enthalpies of sublimation (CRC Handbook, 2000), and a compound forms from its elements in rev-vdW-DF2. It has no spin–orbit coupling, whose lowering of a heavy atom would put deposition further downhill. No rate or simulation uses it. Against the tabulated enthalpies of 12 reductions of gaseous halides and oxides by H₂, the mean absolute error was 0.46 eV (20% of the mean size) in ωB97M-V, 0.55 (23%) in ωB97M(2) and 0.35 (15%) in CCSD(T). So ωB97M-V missed our pass mark (0.5 eV and 15%). On the 26 reactions by which the slabs' methods were checked, the mean absolute error was 0.72 eV (21% of the mean size) in ωB97M-V, 0.85 (25%) in ωB97M(2) and 0.32 (9.4%) in CCSD(T). On the 3 that burn ligands, the mean absolute error was 1.68 eV (2.7% of the mean size) in ωB97M-V, 1.68 (2.7%) in ωB97M(2) and 0.32 (2.1%) in CCSD(T) (on the 1 that gave a value). No scored case had Rh or Ir.", "enthalpy_at_25_°C_eV": {"CCSD(T)": 0.08, "ωB97M-V": 0.66, "ωB97M(2)": 0.79}}}, "doses": [{"dose": "MoF5", "sum": "MoF5(g) → Mo(s) + 5 F*", "steps": [{"step": "MoF5(g) → MoF5*", "rev-vdW-DF2": [-4.0, 0.0, 3.8, 3.7, 3.7], "r²SCAN+rVV10": [-4.52, 0.0, 3.6, 3.7, 3.7], "optB88-vdW": [-4.08, 0.0, 3.8, 3.7, 3.7], "RPBE": [-2.62, 0.0, 3.8, 3.7, 3.7]}, {"step": "MoF5* → MoF4* + F*, with no saddle by assumption", "note": "Many starts of MoF5* fell apart as they relaxed on the learned potential PET-MAD, so the simulation lets it split and rejoin with no saddle, beside any path that has one. DFT didn't test that.", "reaction_energy_eV": {"rev-vdW-DF2": -0.63, "r²SCAN+rVV10": -0.6, "optB88-vdW": -0.64, "RPBE": -0.44}}, {"step": "MoF4* → MoF3* + F*", "rev-vdW-DF2": [-0.1, 0.51, 7.5, 8.5, 9.1], "r²SCAN+rVV10": [-0.07, 0.53, 7.3, 8.3, 9.0], "optB88-vdW": [-0.1, 0.49, 7.7, 8.6, 9.3], "RPBE": [-0.23, 0.56, 7.0, 8.0, 8.7], "bonds_at_the_saddle": "Mo–F 2.97 Å", "log10_prefactor": 12.9}, {"step": "MoF3* → MoF2* + F*", "rev-vdW-DF2": [-0.44, 0.35, 9.0, 9.7, 10.1], "r²SCAN+rVV10": [-0.51, 0.34, 9.2, 9.8, 10.2], "optB88-vdW": [-0.47, 0.33, 9.2, 9.8, 10.3], "RPBE": [-0.25, 0.53, 7.1, 8.1, 8.8], "bonds_at_the_saddle": "Mo–F 2.26 Å", "log10_prefactor": 12.8}, {"step": "MoF2* → MoF* + F*", "rev-vdW-DF2": [0.3, 0.93, 4.0, 5.7, 6.9], "r²SCAN+rVV10": [0.25, 0.94, 3.9, 5.6, 6.8], "optB88-vdW": [0.3, 0.93, 4.0, 5.7, 7.0], "RPBE": [0.15, 0.79, 5.5, 6.9, 8.0], "bonds_at_the_saddle": "Mo–F 2.29 Å", "log10_prefactor": 13.9}, {"step": "MoF* → Mo* + F*", "rev-vdW-DF2": [0.16, 0.58, 6.5, 7.6, 8.3], "r²SCAN+rVV10": [0.12, 0.62, 6.1, 7.2, 8.0], "optB88-vdW": [0.13, 0.55, 6.8, 7.8, 8.5], "RPBE": [0.41, 0.72, 5.0, 6.3, 7.3], "bonds_at_the_saddle": "Mo–F 2.80 Å", "log10_prefactor": 12.7}, {"step": "Mo* → Mo(s)", "reaction_energy_eV": {"rev-vdW-DF2": -1.12, "r²SCAN+rVV10": -1.18, "optB88-vdW": -1.03, "RPBE": -0.99}}]}, {"dose": "CH3OH", "sum": "5/4 CH3OH(g) + 5 F* → 5/4 CO(g) + 5 HF(g)", "steps": [{"step": "CH3OH(g) → CH3OH*", "times": "5/4", "rev-vdW-DF2": [-0.84, 0.0, 5.2, 5.1, 5.1], "r²SCAN+rVV10": [-0.96, 0.0, 5.2, 5.1, 5.1], "optB88-vdW": [-0.87, 0.0, 5.2, 5.1, 5.1], "RPBE": [-0.27, 0.0, 4.4, 4.1, 4.0]}, {"step": "CH3OH* → CH3O* + H*", "times": "5/4", "rev-vdW-DF2": [-1.57, 0.25, 11.6, 11.7, 11.9], "r²SCAN+rVV10": [-1.69, 0.25, 11.5, 11.7, 11.8], "optB88-vdW": [-1.58, 0.28, 11.2, 11.4, 11.6], "RPBE": [-1.29, 0.41, 9.8, 10.3, 10.6], "bonds_at_the_saddle": "O–H 1.18 Å", "log10_prefactor": 13.9}, {"step": "CH3O* → HCHO* + H*", "times": "5/4", "rev-vdW-DF2": [-0.23, 0.88, 5.1, 6.4, 7.4], "r²SCAN+rVV10": [-0.32, 0.88, 5.0, 6.3, 7.3], "optB88-vdW": [-0.11, 0.96, 4.1, 5.7, 6.7], "RPBE": [-0.08, 0.97, 4.0, 5.6, 6.6], "bonds_at_the_saddle": "C–H 1.55 Å", "log10_prefactor": 14.1}, {"step": "HCHO* → HCO* + H*", "times": "5/4", "rev-vdW-DF2": [-0.46, 0.41, 9.9, 10.5, 10.9], "r²SCAN+rVV10": [-0.49, 0.43, 9.7, 10.3, 10.8], "optB88-vdW": [-0.44, 0.43, 9.6, 10.3, 10.7], "RPBE": [-0.42, 0.42, 9.8, 10.4, 10.8], "bonds_at_the_saddle": "C–H 1.62 Å", "log10_prefactor": 14.1}, {"step": "HCO* → CO* + H*", "times": "5/4", "rev-vdW-DF2": [-0.12, 0.67, 7.5, 8.6, 9.4], "r²SCAN+rVV10": [-0.16, 0.69, 7.3, 8.4, 9.2], "optB88-vdW": [-0.1, 0.7, 7.2, 8.3, 9.2], "RPBE": [-0.27, 0.53, 9.0, 9.8, 10.4], "bonds_at_the_saddle": "C–H 1.42 Å", "log10_prefactor": 14.5}, {"step": "CO* → CO(g)", "times": "5/4", "rev-vdW-DF2": [1.97, 1.97, -4.7, -1.1, 1.4], "r²SCAN+rVV10": [2.17, 2.17, -6.7, -2.8, -0.1], "optB88-vdW": [1.91, 1.91, -4.0, -0.5, 1.8], "RPBE": [1.45, 1.45, 0.9, 3.5, 5.3], "log10_prefactor": 16.2}, {"step": "F* + H* → HF*", "times": "5", "rev-vdW-DF2": [1.68, 1.78, -4.8, -1.6, 0.7], "r²SCAN+rVV10": [1.88, 1.99, -7.1, -3.4, -0.9], "optB88-vdW": [1.73, 1.84, -5.5, -2.2, 0.2], "RPBE": [1.46, 1.62, -3.2, -0.2, 1.9], "bonds_at_the_saddle": "F–H 1.16 Å", "log10_prefactor": 14.1}, {"step": "HF* → HF(g)", "times": "5", "rev-vdW-DF2": [0.32, 0.32, 10.9, 11.4, 11.7], "r²SCAN+rVV10": [0.41, 0.41, 9.9, 10.6, 11.0], "optB88-vdW": [0.32, 0.32, 10.8, 11.3, 11.6], "RPBE": [0.05, 0.05, 13.0, 13.1, 13.1], "log10_prefactor": 14.2}]}]}, "competing_reactions": {"fastest_steps_of_each_reactant_and_ligand": {"MoF5*": [{"step": "MoF5* → MoF4* + F*", "rev-vdW-DF2": [-0.63, 0.09, 11.3, 11.4, 11.6], "r²SCAN+rVV10": [-0.6, 0.08, 11.4, 11.6, 11.7], "optB88-vdW": [-0.64, 0.09, 11.3, 11.5, 11.6], "RPBE": [-0.44, 0.13, 10.9, 11.1, 11.3], "bonds_at_the_saddle": "Mo–F 2.15 Å", "log10_prefactor": 12.3}, {"step": "MoF5* → MoF5(g)", "rev-vdW-DF2": [4.0, 4.0, -23.3, -16.0, -11.0], "r²SCAN+rVV10": [4.52, 4.52, -28.8, -20.6, -14.8], "optB88-vdW": [4.08, 4.08, -24.1, -16.7, -11.6], "RPBE": [2.62, 2.62, -8.6, -3.9, -0.6], "log10_prefactor": 19.2}], "CH3OH*": [{"step": "CH3OH* → CH3O* + H*", "values": "as above"}, {"step": "CH3OH* + F* → CH3O* + HF*", "rev-vdW-DF2": [0.11, 0.43, 8.9, 9.7, 10.2], "r²SCAN+rVV10": [0.18, 0.49, 8.3, 9.1, 9.7], "optB88-vdW": [0.15, 0.45, 8.7, 9.5, 10.0], "RPBE": [0.17, 0.52, 8.0, 8.9, 9.5], "bonds_at_the_saddle": "O–H 1.91 Å, H–F 0.96 Å", "log10_prefactor": 13.4}, {"step": "CH3OH* → CH3OH(g)", "rev-vdW-DF2": [0.84, 0.84, 7.7, 9.1, 10.0], "r²SCAN+rVV10": [0.96, 0.96, 6.4, 8.0, 9.1], "optB88-vdW": [0.87, 0.87, 7.4, 8.8, 9.8], "RPBE": [0.27, 0.27, 13.0, 13.1, 13.1], "log10_prefactor": 16.5}]}, "the_precursor_alone": {"about": "One dose and purge of the precursor on the clean face at 400 °C, in rev-vdW-DF2's simulation.", "gases_given_off_less_taken_up_per_nm2": {"MoF5(g)": -5.7, "MoF4(g)": 1.6, "MoF6(g)": 1.3}, "left_on_each_nm2": {"F*": 14}, "doubt": "For its gases to leave at 400 °C, the model's crowding has to weaken their binding: MoF4's by at least 1.6 eV. On a real face they may stay, or react in another way.", "one_of_its_routes": "MoF5(g) → 1/2 MoF6(g) + 1/2 MoF4(g)", "steps": [{"step": "MoF5(g) → MoF5*", "values": "as above"}, {"step": "MoF5* → MoF4* + F*, with no saddle by assumption", "times": "1/2", "values": "as above"}, {"step": "MoF5* + F* → MoF6*", "times": "1/2", "rev-vdW-DF2": [1.88, -13.0, -8.2, -4.9], "r²SCAN+rVV10": [1.93, -12.4, -7.8, -4.5], "optB88-vdW": [1.82, -11.8, -7.3, -4.1], "RPBE": [1.62, 1.92, -6.4, -2.8, -0.3], "bonds_at_the_saddle": "Mo–F 3.35 Å", "log10_prefactor": 14.0}, {"step": "MoF6* → MoF6(g)", "times": "1/2", "rev-vdW-DF2": [2.59, 2.59, -11.7, -7.1, -3.8], "r²SCAN+rVV10": [3.37, 3.37, -20.0, -13.9, -9.7], "optB88-vdW": [2.81, 2.81, -14.0, -8.9, -5.4], "RPBE": [1.46, 1.46, 0.3, 2.9, 4.6], "log10_prefactor": 15.7}, {"step": "MoF4* → MoF4(g)", "times": "1/2", "rev-vdW-DF2": [4.34, 4.34, -26.1, -18.2, -12.7], "r²SCAN+rVV10": [4.5, 4.5, -27.8, -19.6, -13.9], "optB88-vdW": [4.35, 4.35, -26.2, -18.3, -12.8], "RPBE": [2.77, 2.77, -9.4, -4.5, -1.0], "log10_prefactor": 19.9}]}, "by_thermodynamics": {"about": "Each reactant's most favourable overall reaction by itself or with the film, whatever its rate, among the calculated solids and this network's gases, by rev-vdW-DF2's free energy at 300 °C.", "MoF5": {"reaction": "MoF5(g) → 1/6 Mo(s) + 5/6 MoF6(g)", "electronic energy, and free energy at 200, 300 and 400 °C with each gas at 1 bar, in eV": {"rev-vdW-DF2": [-0.58, -0.21, -0.13, -0.06], "r²SCAN+rVV10": [-0.43, -0.06, 0.01, 0.08], "optB88-vdW": [-0.53, -0.16, -0.09, -0.02], "RPBE": [-0.28, 0.09, 0.17, 0.24]}, "agreement": "The functionals disagree on the sign at 300 °C, where they differ by up to 0.30 eV."}, "CH3OH": {"reaction": "5/2 Mo(s) + CH3OH(g) → Mo2C(s) + 1/2 MoO2(s) + 2 H2(g)", "electronic energy, and free energy at 200, 300 and 400 °C with each gas at 1 bar, in eV": {"rev-vdW-DF2": [-1.41, -2.13, -2.19, -2.26], "r²SCAN+rVV10": [-1.32, -2.03, -2.09, -2.16], "optB88-vdW": [-1.53, -2.25, -2.31, -2.38], "RPBE": [-0.63, -1.35, -1.41, -1.48]}, "agreement": "The functionals agree on the sign at 300 °C, where they differ by up to 0.90 eV, or 45% of its mean size."}}, "decomposition_in_the_gas": {"method": "Single points in Gaussian bases in our DFT code, on PBE0-D3(BJ) structures, for the single steps that a search with the learned potential OrbMol-v2 found likeliest. Saddles have transition-state theory's rates, and bonds that break without one a ceiling, from rejoining at every collision. The rates are for 10 Pa of the vapour in 100 Pa of N2, and are forward ones alone, so less is lost where the products rejoin. Surfaces, chains and routes of several steps aren't counted, and can be far faster. Against 5 measured rates of silanes' and aluminium alkyls' eliminations at high pressure, the rates were off by a mean factor of 18.1 in ωB97M-V, 19.8 in PBE0-D3(BJ) and 86.0 in r²SCAN-D4. As free-energy barriers, in ωB97M-V, 8 differences between them of over 0.2 eV (0.68 on average) were 29% off, and 100% had the right sign. So ωB97M-V missed our pass mark (tenfold, with differences under 50% off and 85% right in sign). No transition metal's rate was checked, nor the slowing at low pressure. These rates aren't in the simulation.", "MoF5": {"fastest_at_400_°C": "MoF5 → MoF4 + F", "log10 of a ceiling on the calculated channels' forward rate per second at 200, 300 and 400 °C": {"ωB97M-V": [-25.5, -18.1, -12.9], "PBE0-D3(BJ)": [-25.1, -17.8, -12.7], "r²SCAN-D4": [-29.7, -21.5, -15.8], "ωB97M(2)": [-26.7, -18.9, -13.6], "CCSD(T)": [-25.3, -17.9, -12.8]}, "notes_on_the_results": {"doubts": ["The splitting of Mo2F10 or Mo3F15 isn't counted as decomposition. In ωB97M-V, 0.483% of the formula units in 10 Pa are single MoF5 at 100 °C, and 100% at 400 °C. The total lacks their reactions with each other, and the oligomers' own channels."]}}, "CH3OH": {"fastest_at_400_°C": "CH3OH → CH3 + OH", "log10 of a ceiling on the calculated channels' forward rate per second at 200, 300 and 400 °C": {"ωB97M-V": [-27.2, -20.1, -15.0], "PBE0-D3(BJ)": [-26.3, -19.3, -14.4], "r²SCAN-D4": [-24.5, -17.9, -13.2], "ωB97M(2)": [-27.5, -20.3, -15.2], "CCSD(T)": [-26.8, -19.7, -14.8]}}}}, "simulated_growth": {"about": "Simulated every 25 °C. Growth is the metal's atoms a nm² in the last cycle, and counts from 0.15. It's unlimited, as in chemical vapour deposition, if it's over 30 or if a dose of the precursor by itself still deposits over a quarter as much after 200 to 1,900 s of it, on the shared steps, which lack any traps or routes that this cycle's add. That deposit may then still be changing, by tenfold or more. What one reactant deposits otherwise is named at about that share, and etching is a net loss of the metal. Such rates assume an endless supply of gas. Self-limited growth needn't be saturated, since the cycle may clear the residues that stop a reactant by itself. A window is where growth is self-limited, the metal's share of the deposit is within 9 at.% of the film's, the precursor doesn't go on depositing with its residues, and no foreign solid is named. One is named only if it's favoured at the end of every dose (in unlimited growth, of the precursor's), among the elements and the incomplete set of compounds, nearly all binary, that were calculated. The face also has to hold over one atom a nm² of each of its foreign elements, even if only in whole ligands, so a solid may be favoured within a window too. Of several, the one that gains most for each of its atoms is named, though another may be more stable. All four functionals put every checked deposition from a halide, a carbonyl or RuO4 too far uphill, by about half of its enthalpy's mean size, so a lack of growth, or etching, may be false even where they agree.", "doubt": "MoF4 leaves as fast as its vapour pressure in the model allows at 100 °C in rev-vdW-DF2; 175 to 225 °C in r²SCAN+rVV10; 150 to 175 °C in optB88-vdW. That rate is an upper bound, and the pressure can be several powers of ten off, so any etching, onset or end of growth there is unsure. Growth counts as self-limited at 600 to 650 °C in r²SCAN+rVV10; 575 to 650 °C in optB88-vdW, though it's unlimited at a lower temperature. Only thresholds tell the two apart, so it may still rise in step with the dose. Up to 400 °C the film is etched as MoF4 in only some functionals (350 to 400 °C in RPBE), so that may be their error.", "rev-vdW-DF2": {"outcomes": {"50 to 250 °C": "no growth of Mo", "275 to 300 °C": "no growth of Mo, with solid MoC favoured", "325 to 550 °C": "no growth of Mo, with solid C favoured", "575 °C": "self-limited growth, with solid C favoured", "600 to 650 °C": "self-limited growth, with solid MoC favoured"}, "°C": [100, 150, 200, 250, 300, 350, 400], "Mo in a cycle": [0, 0, 0, 0, 0, 0, 0], "Mo from the precursor alone": [0, 0, 0, 0, 0, 0, 0], "still_changing_in_the_last_cycle": "550 to 650 °C", "at_400_°C_where_the_cycles_give_no_growth": {"left_on_each_nm2": {"C2*": 6.7, "C*": 0.86}, "most_limiting_step": "MoF2* → MoF* + F*, in the dose and purge of MoF5. Its barrier on the bare face is 0.93 eV. Made ten times faster both ways, it raises the growth a few cycles later from 8.6e-07 to 2.6e-06, the most of 49 tried that pile up no residue. Over the last 20 of 200 more cycles the mean growth is 1.7e-06 with that haste, and 5.5e-07 without."}}, "r²SCAN+rVV10": {"outcomes": {"50 to 150 °C": "no growth of Mo", "175 to 225 °C": "unlimited growth", "250 to 300 °C": "no growth of Mo, with solid MoF3 favoured", "325 °C": "no growth of Mo, with solid MoC favoured", "350 to 575 °C": "no growth of Mo, with solid C favoured", "600 °C": "self-limited growth, with solid C favoured", "625 to 650 °C": "self-limited growth, with solid MoC favoured"}, "°C": [100, 150, 200, 250, 300, 350, 400], "Mo in a cycle": [0, 0.099, 0.71, 0, 0, 0, 0], "Mo from the precursor alone": [0.011, 0.073, 0.73, 0, 0, 0, 0], "still_changing_in_the_last_cycle": "550 to 650 °C", "at_150_°C_where_the_cycles_give_no_growth": {"left_on_each_nm2": {"H*": 14, "F*": 9.7, "MoF5*": 1.2, "MoF4*": 0.13}, "most_limiting_step": "MoF5* + F* → MoF6*, in the dose and purge of MoF5. Made ten times faster both ways, it raises the growth a few cycles later from 0.099 to 0.62, the most of 11 tried that pile up no residue. Over the last 20 of 200 more cycles the mean growth is 0.62 with that haste, and 0.099 without."}}, "optB88-vdW": {"outcomes": {"50 to 125 °C": "no growth of Mo", "150 °C": "unlimited growth", "175 to 275 °C": "no growth of Mo", "300 to 550 °C": "no growth of Mo, with solid C favoured", "575 to 625 °C": "self-limited growth, with solid C favoured", "650 °C": "self-limited growth, with solid MoC favoured"}, "°C": [100, 150, 200, 250, 300, 350, 400], "Mo in a cycle": [0.011, 0.28, 0, 0, 0, 0, 0], "Mo from the precursor alone": [0.021, 0.23, 0, 0, 0, 0, 0], "still_changing_in_the_last_cycle": "525 to 650 °C", "at_125_°C_where_the_cycles_give_no_growth": {"left_on_each_nm2": {"F*": 8.7, "H*": 2.2, "MoF4*": 0.79, "MoF5*": 0.59}, "most_limiting_step": "MoF5* + F* → MoF6*, in the dose and purge of MoF5. Made ten times faster both ways, it raises the growth a few cycles later from 0.091 to 0.49, the most of 11 tried that pile up no residue. Over the last 20 of 200 more cycles the mean growth is 0.49 with that haste, and 0.091 without."}}, "RPBE": {"outcomes": {"50 to 325 °C": "no growth of Mo", "350 °C": "etching", "375 to 650 °C": "etching, with solid Mo2C favoured"}, "°C": [100, 150, 200, 250, 300, 350, 400], "Mo in a cycle": [0, 0, 0, 0, 0, -0.62, -0.69], "Mo from the precursor alone": [0, 0, 0, 0, 0, 0, -0.5], "still_changing_in_the_last_cycle": "525 to 575 °C", "at_325_°C_where_the_cycles_give_no_growth": {"left_on_each_nm2": {"F*": 14}}}, "rev-vdW-DF2, if every adsorbate crowds every other": {"50 to 275 °C": "no growth of Mo", "300 to 550 °C": "no growth of Mo, with solid C favoured", "575 to 650 °C": "self-limited growth, with solid MoC favoured"}, "rev-vdW-DF2, if a metal atom can join or leave the film with one halogen, as at a kink": {"50 to 250 °C": "no growth of Mo", "275 to 300 °C": "no growth of Mo, with solid MoC favoured", "325 to 550 °C": "no growth of Mo, with solid C favoured", "575 to 650 °C": "self-limited growth, with solid MoC favoured"}}, "one_simulated_cycle": {"about": "Cycle 100 of rev-vdW-DF2's simulation at 575 °C, on each nm². Only the largest amounts are given.", "doses": [{"dose": "MoF5", "gases_given_off_less_taken_up": {"MoF5(g)": -0.64, "MoF4(g)": 0.26, "MoF6(g)": 0.2, "CO(g)": 0.01}, "left_after_its_purge": {"C2*": 6.0, "C*": 1.3, "F*": 0.98}}, {"dose": "CH3OH", "gases_given_off_less_taken_up": {"H2(g)": 360, "CH3OH(g)": -190, "CO(g)": 180, "HCHO(g)": 8.8, "HF(g)": 0.98}, "left_after_its_purge": {"C2*": 5.6, "C*": 2.1}}]}, "simulated_window_up_to_400_°C": {"rev-vdW-DF2": "none", "r²SCAN+rVV10": "none", "optB88-vdW": "none", "RPBE": "none", "agreement": "No functional has one.", "rev-vdW-DF2, if every adsorbate crowds every other": "none", "rev-vdW-DF2, if a metal atom can join or leave the film with one halogen, as at a kink": "none"}}